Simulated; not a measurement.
{"formula": "Na4P2O7", "space_group": "P2_12_12_1", "property": "band gap", "method": {"name": "HSE06, without phonons or spin–orbit coupling, but for the values that name the coupling", "program": "dft"}, "notes": ["Coordinates of k are in the reciprocal axes of the conventional cell."], "structure": {"cell": {"a": 5.37, "b": 9.304, "c": 13.445}, "sites": [["Na", "4a", 0.2094, 0.1677, 0.0819], ["Na", "4a", 0.2333, 0.5092, 0.9857], ["Na", "4a", 0.2451, 0.8804, 0.9039], ["Na", "4a", 0.2475, 0.5278, 0.7325], ["P", "4a", 0.2253, 0.8148, 0.1382], ["P", "4a", 0.2403, 0.1929, 0.8567], ["O", "4a", 0.0156, 0.1549, 0.9205], ["O", "4a", 0.0323, 0.8954, 0.3849], ["O", "4a", 0.0561, 0.3209, 0.351], ["O", "4a", 0.1545, 0.1376, 0.7463], ["O", "4a", 0.1717, 0.0717, 0.5683], ["O", "4a", 0.1758, 0.3352, 0.6169], ["O", "4a", 0.2044, 0.6476, 0.3515]], "relaxed_in": "r²SCAN", "starting_structure": "a measured one from the Crystallography Open Database"}, "values": {"band_gap_eV": 6.34, "gap_type": "indirect", "valence_top_at": "zone-boundary point k = (0.5, 0.5, 0)", "conduction_bottom_at": "Γ", "least_direct_gap_eV": 6.42, "least_direct_gap_at": "Γ", "band_gap_with_spin_orbit_eV": 6.34}, "ground_state": {"method": "r²SCAN", "program": "dft", "energy_above_hull_meV_per_atom": 0, "band_gap_eV": 5.2, "magnetic_order": "none"}, "notes_on_the_results": {"notes": ["Spin–orbit coupling doesn't change the gap in r²SCAN on this structure, and so is taken not to change HSE06's."], "on_the_method": {"known_error": "In our tests on 19 crystals other than halides to which it gave over 6 eV, HSE06 missed the measured gap, mostly an edge of absorption, by 0.65 eV on average, and was usually too narrow."}}, "run_times": {"this_property": ["HSE06 single point with band energies (52 atoms, 8 k-points, bands at 4 k-points): 39 s on 32 vCPUs (AMD EPYC).", "r²SCAN+SOC single point with band energies (52 atoms, 16 k-points, with a search for the band edges over many further k-points): 5.2 min on 16 vCPUs (AMD EPYC).", "Together these used 1.7 vCPU-hours.", "Of these, the runs added for a study of the band edges with spin–orbit coupling (methods run: r²SCAN+SOC) used 83 vCPU-minutes.", "A calculation may also rest on runs that weren't added for it."]}}